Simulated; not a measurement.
{"formula": "AuSc4N3", "space_group": "P6_3/mmc", "property": "orbital make-up of the electronic states", "method": {"name": "r²SCAN, with Löwdin's projections of the states", "program": "our DFT code", "known_error": "In our tests on 61 crystals, our DFT code and VASP agreed within 0.05 eV on a centre and 1 point on a share nine times in ten, but another choice of orbitals often changes a share by 10 to 60% of itself, and typically moves a centre by 0.1 eV, or by 0.3 for an early metal's d and 0.7 for a metal's p."}, "notes": ["Our DFT code projects the states on free atoms' orbitals, made orthogonal by Löwdin's method, and our own script averages over energy, so counts and shares are approximate.", "A shell's centre is the mean energy of the middle 80% of its filled states, over all its element's atoms, and its marks are the means around their 10% and 90% points. Its count includes its share of the bonds, so a formally empty shell has one too.", "What a shell has below the lowest energy that is counted, as in the 2s bands of N, O and F, is left out, so its count can be short.", "Energies are from the Fermi level, and states are counted down to −12 eV. A shell may have gaps between its marks, so its centre is a mean and needn't be a level. Weight in a distant band can pull a mark far out, and the centre too.", "Densities of states are of both spins, and are converged to about 5%, except beside narrow peaks and in dips. Those at the Fermi level are averaged over about 0.1 eV, so beside a steep edge they take in its tail.", "The rest of the states lies in shells that aren't named, such as most elements' outer s, or in no orbital, as between the atoms. Most metals' empty p shells aren't projected on, so their neighbours' counts and shares take in part of that weight.", "The d shell of Sc is wide enough to take in part of the neighbours' states, so its weight in the filled states and at the Fermi level can be too high.", "These states are calculated without spin–orbit coupling, which would split Au 5d."], "caution": "The crystal's structure or ground state is in some doubt; see the notes after the results.", "values": {"filled_shells": {"Au 5d": {"electrons_per_atom": 9.6, "centre_eV": -4.8, "lower_mark_eV": -5.7, "upper_mark_eV": -3.5}, "Sc 3d": {"electrons_per_atom": 1.5, "centre_eV": -3.42, "lower_mark_eV": -5.4, "upper_mark_eV": -0.5}, "N 2p": {"electrons_per_atom": 4.3, "centre_eV": -3.96, "lower_mark_eV": -5.3, "upper_mark_eV": -3.0}}, "states_at_the_fermi_level_per_eV_per_atom": 0.34, "mean_states_per_eV_per_atom_in_ranges_from_the_fermi_level": {"−1.5 to 0 eV": 0.2, "−0.3 to 0 eV": 0.27, "0 to 0.3 eV": 0.37, "0 to 1.5 eV": 0.4}, "shares_at_the_fermi_level_percent": {"Sc 3d": 65, "N 2p": 6, "Au 5d": 2, "the rest": 26}, "states_at_the_fermi_level_per_eV_per_atom_of_its_element": {"Au 5d": 0.068, "Sc 3d": 0.44, "N 2p": 0.05}}, "structure": {"cell": {"a": 3.206, "c": 24.328}, "sites": [["Au", "2c", "1/3", "2/3", 0.25], ["Sc", "4e", 0, 0, 0.1564], ["Sc", "4f", "1/3", "2/3", 0.0518], ["N", "2a", 0, 0, 0], ["N", "4f", "1/3", "2/3", 0.6085]], "relaxed_in": "r²SCAN", "starting_structure": "a calculated one from the Open Quantum Materials Database"}, "ground_state": {"method": "r²SCAN", "program": "our DFT code", "energy_above_hull_meV_per_atom": 83, "magnetic_order": "ferromagnetic", "kind_of_order_is_decided_in_this_method": false}, "notes_on_the_results": {"notes": ["Within 1.5 eV of the Fermi level the density of states, per eV and atom and averaged over about 0.1 eV, is highest (0.58) at −0.75 eV. It stays above half of that from −0.88 to −0.63 eV. Within 1.5 eV of the Fermi level it is lowest (0.067) at the lower end of that range.", "The remaining notes are on the crystal's structure and ground state.", "The magnetic order is undecided, since a rougher run with opposed spins, which are slight within the atomic spheres, ended near or below parallel spins and wasn't followed up. DFT often gives a metal weak moments that the real one lacks, so this one's may not be real."]}, "run_times": {"this_property": ["Our DFT code, r²SCAN single point with density of states (16 atoms, 507 k-points, 1,728-point k-mesh for the density of states, spin-polarised): 61 s on 16 vCPUs (Intel Xeon)."]}}